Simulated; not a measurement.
{"formula": "RbAmSe4", "space_group": "P4/nbm", "property": "Bader charges", "method": {"name": "r²SCAN+rVV10, with Bader's analysis of the density", "program": "our DFT code", "known_error": "In our tests on over 100 crystals, our DFT code's and VASP's mean charges of an element differed by 0.01 e in the median, and by about 0.3 e at most, in perchlorates, where our DFT code's match a calculation with all the electrons."}, "notes": ["A Bader charge is not an oxidation state: in a salt it's usually smaller, and in an alloy it also counts how the atoms share the space.", "Our own script averages the atoms' charges, and gives any maximum of the density on a bond between two like atoms of a non-metal or metalloid to those atoms.", "Electrons between the atoms, as in an electride, count as an atom's unless the density has a maximum there.", "The values leave out spin–orbit coupling.", "The remaining notes are on the crystal's structure and ground state.", "Nearly all the compounds of Am from which the hull is built are copies of like elements' compounds, so a missing competing phase is likelier than usual.", "A partly filled 5f shell has several states in r²SCAN, and a calculation can end in one that is up to 0.1 eV per atom above the lowest, with another gap and another ranking of the magnetic orders. In our tests against measurement, r²SCAN bound trivalent americium too weakly, by about 0.8 eV for each Am atom, and tetravalent by 0.4. So it can make americium divalent where it really isn't.", "The ground state's moments on americium are the spins alone, without the orbital moments that spin–orbit coupling brings. In trivalent americium, the usual kind, the orbital moment cancels the spin, so americium may really have no moment.", "r²SCAN puts the filled 5f levels of americium too high and the empty ones too low, which can close a gap, and then makes its magnetic order unreliable.", "r²SCAN+rVV10 can give a metal moments that are too large, or that the real one lacks, and can choose the wrong order."], "caution": "The crystal's structure or ground state is in some doubt; see the notes after the results.", "structure": {"origin_choice": 2, "cell": {"a": 6.275, "c": 8.662}, "sites": [["Rb", "2a", 0.25, 0.25, 0], ["Am", "2b", 0.25, 0.25, 0.5], ["Se", "8m", 0.1154, 0.8846, 0.293]], "relaxed_in": "r²SCAN+rVV10", "starting_structure": "a guess, made by putting other elements into another crystal's structure, with its cell estimated from like compounds, by learned potentials and a fit to DFT's volumes"}, "values": {"mean_charges_e": {"Rb": 0.8, "Am": 1.59, "Se": -0.6}, "mean_basin_volumes_Å3": {"Rb": 28.7, "Am": 20.7, "Se": 30.3}}, "ground_state": {"method": "r²SCAN+rVV10", "program": "our DFT code", "energy_above_hull_meV_per_atom": 0, "magnetic_order": "ferromagnetic", "kind_of_order_is_decided_in_this_method": false}, "notes_on_the_results": {"notes": ["The remaining notes are on the crystal's structure and ground state.", "The magnetic order is undecided, since the lowest states are too close to rank with confidence.", "Spin–orbit coupling takes the ground state's density of states at the Fermi level from 0.35 to 0.58 per eV per atom. So large a change may come from a sharp peak, and is then unreliable."]}, "run_times": {"this_property": ["Our DFT code, r²SCAN+rVV10 single point with Bader charges (12 atoms, 256 k-points, spin-polarised): 72 s on 16 vCPUs (Intel Xeon)."]}}